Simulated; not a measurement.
{"formula": "K3SiSe3", "space_group": "C2/m", "property": "refractive index and optical absorption", "method": {"name": "r²SCAN+rVV10 by independent particles, moved to HSE06's gap, without excitons, local fields, phonons or spin–orbit coupling", "program": "dft", "known_error": "In our tests on 54 crystals with direct gaps over 1.2 eV, it missed the refractive index measured below the gap by 3% on average, while Abbe numbers were about a quarter too high, and absorption near the edge was often only half the measured."}, "notes": ["The onsets share the error of HSE06's gap. In our tests on 150 semiconductors to which it gave 1 to 4 eV, HSE06 missed the measured gap by 0.3 eV on average, and was up to about 1 eV too narrow in ionic ones.", "Coordinates of k are in the reciprocal axes of the conventional cell.", "The remaining notes are on the crystal's structure and ground state.", "The gap in r²SCAN+rVV10 is typically 20 to 30% too narrow, by our tests."], "caution": "The crystal's structure or ground state is in some doubt; see the notes after the results.", "values": {"refractive_index_at_long_wavelengths": 2.04, "electronic_permittivity": 4.15, "refractive_index_at_589_nm": 2.13, "refractive_index_at_589_nm_by_polarisation": {"at 50° from c": 2.07, "at 24° from a": 2.16, "along b": 2.16}, "birefringence_at_long_wavelengths": 0.081, "birefringence_at_589_nm": 0.09, "abbe_number": 15, "onset_of_direct_absorption_at_1_per_μm_eV": 3.77, "onset_above_band_gap_eV": 0.11, "onset_of_direct_absorption_at_10_per_μm_eV": 4.13, "direct_absorption_at_589_nm_per_μm": 0, "efficiency_of_an_ideal_solar_cell_0.5_μm_thick_by_direct_absorption_percent": 0.3}, "structure": {"cell": {"a": 8.934, "b": 12.675, "c": 8.303, "beta": 116.54}, "sites": [["K", "4e", 0.25, 0.25, 0], ["K", "4h", 0, 0.1645, 0.5], ["K", "4i", 0.2846, 0, 0.3179], ["Si", "4i", 0.3871, 0, 0.852], ["Se", "4i", 0.1369, 0, 0.8672], ["Se", "8j", 0.0961, 0.3526, 0.297]], "relaxed_in": "r²SCAN+rVV10", "starting_structure": "a calculated one, made by putting other elements into a structure from the Materials Project or the Crystallography Open Database and relaxing it with the learned potential PET-OMat"}, "ground_state": {"method": "r²SCAN+rVV10", "program": "dft", "energy_above_hull_meV_per_atom": 0, "magnetic_order": "none"}, "notes_on_the_results": {"notes": ["Every transition is moved up by 0.51 eV, which makes the least direct gap 3.76 eV, as in HSE06. The band gap in HSE06 is 3.66 eV, and without phonons nothing is absorbed between the two.", "The transition across r²SCAN+rVV10's least direct gap, at a point near k = (0.26, 0, 0.29), is allowed: its Kane energy 2|p|²/m is 1.47 eV, as a mean over polarisations.", "Some polarisation reaches 1 per μm at 3.76 eV, and at 4.05 eV all of them do, a spread of 0.29 eV. The first polarisation lies at 44° from c and the last at 20° from a, 88° apart.", "Up to 11 eV, the mean ε₂, smoothed by 0.1 eV, has peaks of 4.5 at 4.6 eV and 6.7 at 7.3 eV.", "The remaining notes are on the crystal's structure and ground state.", "Learned potentials relaxed some other structures of this formula and put them higher, and DFT didn't calculate them, so one may still be lower."]}, "run_times": {"this_property": ["HSE06 single point with band energies (14 atoms, 18 k-points, bands at 9 k-points): 22 s on 16 vCPUs (AMD EPYC).", "r²SCAN+rVV10 single point with independent-particle optics (14 atoms, 45 k-points, 153 bands, k·p interpolation between the k-points): 62 s on 4 vCPUs (AMD EPYC).", "r²SCAN+rVV10 single point with independent-particle optics (14 atoms, 45 k-points, 1 k-point for the optics, 31 empty bands): 32 s on 4 vCPUs (AMD EPYC).", "Together these used 12 vCPU-minutes."]}}